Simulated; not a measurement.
{"material": "amorphous SiO₂/largely crystalline HfO₂ with an oxide layer of 75% Pm and 25% Sn", "family": "dipole layers between amorphous silica and largely crystalline hafnia", "design": {"dopant": "Sn", "codopant": "Pm", "share": 75}, "added_cations_1e14_per_cm2": {"Pm": 5.44, "Sn": 1.81}, "method": "Learned potentials made this structure. NEP89 quenched the two films, and PET-MAD relaxed them, and then, with every mass set to 25 u, melted the middle of the stack at 5000 K, held it at 3200 K for 4.5 ps, cooled it to 1400 K in 9 ps and then to 100 K, and relaxed it. r²SCAN in our DFT code at 500 eV (PAW, Γ point, dipole correction) then relaxed it for up to 12 steps, towards 0.12 eV/Å. Atoms tagged 0 stayed where the potentials put them, and those tagged 2 moved as one body. The undoped stacks' and crystalline oxides' values were calculated beforehand in our DFT code, with the same PAW files. A threshold shift is the vacuum step of a blank, which is the same stack with a layer of HfO₂, less this stack's. The learned potential is poor for open 4f shells, so it melted La in place of Pm, and only the DFT relaxation tells the two apart. There Pm is trivalent, with its 4f electrons held in the core, so their levels are left out of the gap.", "check_against_measurements": "This method missed its check: for six elements, differences between mean shifts were 0.32 V off, where 0.25 was allowed and predicting no change gives 0.44. That supports a large change's direction, and not its size. The other quantities are unchecked. No measured shift was compared for Pm. No measured shift was compared for Sn.", "limits": "There is no silicon channel, gate metal or fixed charge, and the layer was put at the interface by hand. The potentials have no explicit long-range electrostatics. PET-MAD's energies favour large dipoles more than r²SCAN's do, so it probably exaggerates differences between layers. The slab's free faces can set its gap. The melt's height is fixed by an assumed volume for each oxide, which the added thickness mostly repeats.", "note": "This is one small glass. Its step scatters from glass to glass by 0.6 to 1.2 V, depending on the layer, so only the mean of many is a prediction. A state's shares are as our DFT code divides it among the atoms, and another division would give other shares.", "caution": "Some of these results are doubtful; see the notes after them.", "zero_of_the_shifts": "The blank only adds HfO₂ to HfO₂, which should shift nothing, yet its vacuum step lies 0.26 ± 0.05 V from that of the stack with no layer, for an unknown cause. So the zero of these shifts is unsure by about that much, and those from the blank were mostly more negative than the measured ones.", "threshold_shift_of_all_cells_V": {"mean": -0.425, "standard_error": 0.08, "cells": 123, "mean_from_the_stack_with_no_layer": -0.168}, "r2SCAN": {"vacuum_step_hafnia_less_silica_eV": -1.177, "slab_gap_eV": 3.456, "highest_filled_state_shares": {"O": 0.94, "Si": 0.0, "Hf": 0.05, "Pm": 0.01, "Sn": 0.0}, "lowest_empty_state_shares": {"O": 0.58, "Si": 0.05, "Hf": 0.08, "Pm": 0.03, "Sn": 0.27}, "threshold_shift_V": 0.075, "largest_force_left_eV_per_angstrom": 0.102, "dopants": {"Pm": {"effective_coordination_number": 5.18, "oxygen_bond_angstrom": 2.357, "share_of_its_oxygens_on_Si": 0.41, "share_of_its_oxygens_on_Hf": 0.55}, "Sn": {"effective_coordination_number": 4.59, "oxygen_bond_angstrom": 1.988, "share_of_its_oxygens_on_Si": 0.6, "share_of_its_oxygens_on_Hf": 0.5}}, "Si_O_Si_bridges": 41, "oxygens_on_one_Si": 14, "O_O_bonds": 0}, "structure_from_the_learned_potentials": {"cell_angstrom": [10.5, 10.5, 29.0], "elements": "O Si O Si O O Si Si O Si O Si O O O O Si O O O O Si Si O O O Si O O O O O Si O O O O Si O O O O Si O O Si Si Si O O O Si O O Si O O O O O O Si Si O O O O O Si Si Si Si O O O O O Hf O Hf O Hf O O O O Hf O O O Hf O O O Hf Hf O O O O O Hf O O O Hf O O O O O Hf Hf Hf Hf Hf Hf O O Hf O O O O Hf Hf O Hf O O Hf O Hf O O O O Hf Hf Hf O O O O O O Pm O Sn O Pm O O O O O O Pm Pm O Pm Sn O Pm O", "tags": "110001111000001110101000011001101010100010010100000011001001111111111100121211121111221212211211111221221222122112122122212212122222111122121211111111111111111111111", "positions_angstrom": [[0.396, 7.895, 11.886], [6.671, 3.808, 10.555], [5.775, 4.204, 5.336], [0.482, 7.724, 5.979], [7.397, 4.171, 7.346], [2.894, 3.578, 9.705], [7.168, 9.646, 11.637], [4.821, 8.072, 11.295], [7.508, 3.413, 11.915], [7.151, 4.893, 5.899], [1.87, 5.605, 8.215], [2.647, 4.184, 8.225], [4.549, 8.046, 6.237], [10.038, 4.964, 7.211], [6.867, 2.634, 9.435], [7.364, 5.114, 9.845], [6.575, 6.447, 9.465], [0.224, 9.252, 5.435], [7.843, 7.505, 9.255], [6.677, 8.81, 7.35], [8.183, 8.407, 11.883], [1.114, 0.074, 5.888], [10.056, 5.0, 5.58], [2.691, 8.866, 8.14], [0.391, 0.531, 7.256], [9.424, 3.709, 13.906], [2.932, 2.053, 10.382], [0.072, 7.45, 7.555], [1.223, 1.496, 5.106], [10.251, 5.969, 9.722], [1.386, 1.688, 10.406], [8.544, 4.627, 5.075], [3.111, 9.708, 9.485], [0.797, 4.043, 5.099], [7.414, 0.507, 12.369], [3.434, 2.932, 5.391], [6.976, 9.842, 9.98], [5.918, 7.465, 6.868], [4.088, 4.281, 7.49], [10.306, 6.548, 5.097], [2.756, 6.125, 14.425], [8.363, 1.619, 7.441], [0.286, 5.98, 8.235], [9.979, 2.79, 11.609], [2.669, 10.062, 5.941], [9.027, 3.853, 12.34], [9.507, 0.617, 8.063], [7.537, 9.067, 8.696], [5.611, 6.534, 8.161], [2.092, 7.518, 5.927], [8.942, 9.605, 8.168], [4.738, 3.371, 6.293], [10.499, 0.097, 11.931], [9.591, 1.097, 9.602], [7.131, 2.637, 7.83], [1.788, 3.089, 7.353], [9.901, 6.146, 15.328], [5.706, 2.26, 7.064], [6.842, 6.506, 5.931], [3.718, 7.361, 12.194], [3.513, 0.801, 9.438], [10.433, 1.4, 10.937], [5.835, 5.001, 15.059], [5.803, 6.892, 10.791], [5.213, 4.157, 11.03], [4.397, 8.868, 9.971], [5.665, 9.126, 12.222], [1.83, 9.397, 13.385], [1.093, 9.344, 11.944], [9.071, 4.807, 15.057], [1.808, 2.898, 5.715], [3.081, 8.616, 6.575], [2.109, 10.44, 20.207], [1.973, 8.971, 23.921], [6.693, 8.102, 18.578], [5.474, 8.969, 23.917], [5.49, 0.126, 20.137], [2.12, 9.364, 18.167], [5.118, 4.19, 13.866], [3.724, 2.572, 23.483], [1.803, 3.296, 16.023], [3.611, 1.612, 19.724], [5.85, 9.376, 16.276], [9.14, 7.762, 19.803], [3.726, 4.041, 22.092], [7.226, 4.04, 22.101], [3.541, 6.586, 19.714], [1.982, 6.528, 23.865], [3.662, 0.297, 17.917], [0.223, 4.044, 22.104], [7.223, 2.567, 23.487], [0.331, 10.153, 18.317], [3.77, 5.511, 18.099], [8.973, 6.527, 23.872], [5.462, 9.604, 18.262], [0.333, 1.066, 19.738], [9.435, 0.935, 15.708], [8.448, 9.1, 15.42], [1.548, 0.7, 16.284], [1.977, 3.72, 23.913], [7.228, 1.315, 21.901], [7.487, 0.33, 16.027], [3.732, 6.569, 21.907], [0.216, 1.318, 21.906], [7.005, 0.539, 17.998], [5.476, 5.158, 22.389], [0.221, 9.29, 22.107], [7.227, 6.568, 21.91], [7.493, 5.195, 14.882], [3.722, 9.289, 22.1], [8.972, 3.719, 23.921], [8.99, 4.238, 18.4], [0.214, 6.552, 19.811], [3.725, 7.82, 23.494], [3.262, 1.749, 16.32], [0.223, 7.823, 23.5], [8.974, 5.16, 22.397], [1.695, 7.591, 19.01], [5.475, 1.276, 23.853], [7.224, 7.82, 23.497], [3.723, 1.314, 21.901], [8.882, 0.612, 20.272], [7.226, 9.287, 22.103], [5.475, 6.525, 23.866], [5.386, 4.166, 18.457], [0.222, 2.572, 23.491], [10.057, 2.435, 18.372], [5.475, 10.403, 22.384], [0.226, 6.57, 21.915], [8.972, 8.971, 23.925], [1.972, 10.407, 22.39], [5.471, 3.717, 23.914], [7.459, 6.759, 19.801], [4.052, 2.74, 17.93], [2.072, 8.394, 16.339], [1.867, 2.422, 19.687], [1.972, 1.28, 23.858], [8.972, 10.407, 22.39], [7.06, 1.496, 19.81], [1.977, 5.16, 22.391], [1.966, 5.469, 20.357], [8.97, 1.276, 23.864], [5.296, 2.747, 20.076], [5.486, 5.644, 20.109], [9.273, 3.822, 16.364], [1.973, 9.508, 10.599], [7.366, 7.362, 16.289], [5.65, 4.296, 16.474], [9.344, 7.047, 11.072], [5.45, 6.601, 15.095], [3.529, 4.934, 12.396], [8.982, 5.174, 20.264], [9.134, 5.436, 12.127], [7.54, 5.669, 18.078], [3.534, 2.246, 11.843], [6.726, 1.727, 15.053], [7.315, 3.168, 18.728], [1.826, 5.742, 16.427], [5.58, 1.8, 13.14], [4.056, 1.025, 14.769], [0.204, 9.473, 15.158], [0.156, 2.241, 16.457], [0.076, 5.477, 18.137], [3.742, 8.235, 14.477], [3.988, 8.405, 18.922]]}, "structure_after_r2SCAN": {"cell_angstrom": [10.5, 10.5, 29.0], "elements": "O Si O Si O O Si Si O Si O Si O O O O Si O O O O Si Si O O O Si O O O O O Si O O O O Si O O O O Si O O Si Si Si O O O Si O O Si O O O O O O Si Si O O O O O Si Si Si Si O O O O O Hf O Hf O Hf O O O O Hf O O O Hf O O O Hf Hf O O O O O Hf O O O Hf O O O O O Hf Hf Hf Hf Hf Hf O O Hf O O O O Hf Hf O Hf O O Hf O Hf O O O O Hf Hf Hf O O O O O O Pm O Sn O Pm O O O O O O Pm Pm O Pm Sn O Pm O", "tags": "110001111000001110101000011001101010100010010100000011001001111111111100121211121111221212211211111221221222122112122122212212122222111122121211111111111111111111111", "positions_angstrom": [[0.293, 7.854, 11.805], [6.639, 3.804, 10.522], [5.775, 4.204, 5.336], [0.482, 7.724, 5.979], [7.397, 4.171, 7.346], [2.878, 3.524, 9.685], [7.076, 9.574, 11.638], [4.799, 7.924, 11.329], [7.439, 3.359, 11.884], [7.151, 4.893, 5.899], [1.87, 5.605, 8.215], [2.647, 4.184, 8.225], [4.549, 8.046, 6.237], [10.038, 4.964, 7.211], [6.856, 2.62, 9.422], [7.4, 5.093, 9.831], [6.595, 6.423, 9.446], [0.224, 9.252, 5.435], [7.863, 7.485, 9.22], [6.677, 8.81, 7.35], [8.113, 8.351, 11.873], [1.114, 0.074, 5.888], [10.056, 5.0, 5.58], [2.691, 8.866, 8.14], [0.391, 0.531, 7.256], [9.299, 3.533, 13.864], [2.951, 2.003, 10.375], [0.072, 7.45, 7.555], [1.223, 1.496, 5.106], [10.245, 5.939, 9.718], [1.41, 1.638, 10.44], [8.544, 4.627, 5.075], [3.094, 9.626, 9.536], [0.797, 4.043, 5.099], [7.301, 0.447, 12.353], [3.434, 2.932, 5.391], [6.917, 9.792, 9.976], [5.918, 7.465, 6.868], [4.088, 4.281, 7.49], [10.306, 6.548, 5.097], [2.652, 5.753, 14.378], [8.363, 1.619, 7.441], [0.286, 5.98, 8.235], [9.954, 2.763, 11.556], [2.669, 10.062, 5.941], [8.964, 3.778, 12.303], [9.507, 0.617, 8.063], [7.537, 9.067, 8.696], [5.611, 6.534, 8.161], [2.092, 7.518, 5.927], [8.942, 9.605, 8.168], [4.738, 3.371, 6.293], [10.495, 0.074, 11.956], [9.614, 1.067, 9.601], [7.131, 2.637, 7.83], [1.788, 3.089, 7.353], [9.925, 5.81, 15.372], [5.706, 2.26, 7.064], [6.842, 6.506, 5.931], [3.746, 7.1, 12.206], [3.538, 0.716, 9.491], [10.442, 1.358, 10.943], [5.758, 4.775, 15.048], [5.882, 6.864, 10.796], [5.18, 4.216, 10.91], [4.319, 8.7, 10.011], [5.588, 9.03, 12.233], [1.706, 9.176, 13.449], [1.026, 9.271, 11.978], [8.972, 4.574, 15.063], [1.808, 2.898, 5.715], [3.081, 8.616, 6.575], [1.927, 10.029, 20.101], [1.798, 8.59, 23.832], [6.524, 7.772, 18.498], [5.298, 8.588, 23.827], [5.312, -0.234, 20.045], [2.0, 8.972, 18.131], [5.15, 4.003, 13.777], [3.549, 2.19, 23.394], [1.604, 3.083, 16.032], [3.437, 1.238, 19.643], [5.722, 9.045, 16.182], [9.006, 7.387, 19.712], [3.551, 3.66, 22.003], [7.051, 3.658, 22.012], [3.38, 6.214, 19.622], [1.807, 6.147, 23.776], [3.492, -0.051, 17.791], [0.048, 3.662, 22.015], [7.048, 2.186, 23.398], [0.206, 9.788, 18.125], [3.573, 5.162, 17.994], [8.798, 6.146, 23.783], [5.292, 9.276, 18.158], [0.14, 0.658, 19.607], [9.301, 0.624, 15.605], [8.411, 8.733, 15.477], [1.372, 0.466, 16.098], [1.802, 3.338, 23.823], [7.053, 0.933, 21.812], [7.372, -0.019, 15.97], [3.557, 6.188, 21.817], [0.041, 0.936, 21.817], [6.841, 0.205, 17.924], [5.301, 4.777, 22.3], [0.046, 8.908, 22.018], [7.052, 6.186, 21.821], [7.415, 5.065, 14.915], [3.547, 8.908, 22.011], [8.797, 3.337, 23.831], [8.82, 3.883, 18.327], [0.064, 6.146, 19.73], [3.55, 7.439, 23.404], [3.067, 1.517, 16.241], [0.048, 7.441, 23.411], [8.799, 4.778, 22.307], [1.536, 7.189, 18.908], [5.3, 0.894, 23.764], [7.049, 7.438, 23.408], [3.548, 0.933, 21.812], [8.709, 0.228, 20.176], [7.051, 8.905, 22.013], [5.3, 6.144, 23.777], [5.203, 3.809, 18.378], [0.047, 2.19, 23.402], [9.866, 2.053, 18.278], [5.3, 10.022, 22.294], [0.051, 6.189, 21.826], [8.797, 8.589, 23.836], [1.797, 10.025, 22.3], [5.296, 3.336, 23.824], [7.317, 6.423, 19.702], [3.862, 2.414, 17.88], [1.941, 8.035, 16.269], [1.678, 2.014, 19.613], [1.797, 0.898, 23.768], [8.797, 10.025, 22.301], [6.882, 1.145, 19.73], [1.802, 4.778, 22.301], [1.812, 5.094, 20.277], [8.795, 0.895, 23.774], [5.114, 2.378, 20.005], [5.32, 5.278, 20.0], [9.055, 3.488, 16.298], [1.968, 9.458, 10.67], [7.18, 7.11, 16.285], [5.542, 3.976, 16.41], [9.249, 6.97, 11.052], [5.305, 6.347, 15.143], [3.521, 4.691, 12.383], [8.817, 4.804, 20.185], [9.122, 5.367, 12.147], [7.469, 5.39, 17.962], [3.578, 2.249, 11.823], [6.623, 1.415, 15.059], [7.136, 2.85, 18.695], [1.623, 5.441, 16.396], [5.56, 1.704, 13.172], [3.931, 1.094, 14.646], [0.12, 9.209, 15.23], [-0.023, 1.962, 16.356], [-0.037, 5.049, 18.08], [3.521, 7.782, 14.455], [3.842, 8.045, 18.853]]}, "notes_on_the_results": {"known_limit": "Where our DFT code holds a lanthanide's 4f shell in the core, it uses pslibrary's PAW files with an added f projector. That projector was set by agreement with VASP, so a repeat in VASP isn't wholly independent. "}, "run_times": ["melt and quench of 2 cells with the learned potential PET-MAD, 64 runs (165 atoms): 2,199 to 6,314 s each on 4 vCPUs (AMD EPYC, Intel Xeon).", "r²SCAN relaxation in our DFT code, 126 runs (165 atoms): 157 to 1,215 s each on 16 vCPUs (AMD EPYC, Intel Xeon).", "HSE06 single point in our DFT code, 4 runs (165 atoms): 413 to 1,012 s each on 16 vCPUs (AMD EPYC, Intel Xeon)."]}